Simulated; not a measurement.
{"material": "amorphous SiO₂/largely crystalline HfO₂ with an oxide layer of 75% Rb and 25% Nb", "family": "dipole layers between amorphous silica and largely crystalline hafnia", "design": {"dopant": "Nb", "codopant": "Rb", "share": 75}, "added_cations_1e14_per_cm2": {"Nb": 1.81, "Rb": 5.44}, "method": "Learned potentials made this structure. NEP89 quenched the two films, and PET-MAD relaxed them, and then, with every mass set to 25 u, melted the middle of the stack at 5000 K, held it at 3200 K for 4.5 ps, cooled it to 1400 K in 9 ps and then to 100 K, and relaxed it. r²SCAN at 500 eV (PAW, Γ point, dipole correction) then relaxed it for up to 12 steps, towards 0.12 eV/Å. Atoms tagged 0 stayed where the potentials put them, and those tagged 2 moved as one body. The undoped stacks' and crystalline oxides' values were calculated beforehand in the DFT code, with the same PAW files. A threshold shift is the vacuum step of a blank, which is the same stack with a layer of HfO₂, less this stack's.", "check_against_measurements": "This method missed its check: for six elements, differences between mean shifts were 0.32 V off, where 0.25 was allowed and predicting no change gives 0.44. That supports a large change's direction, and not its size. The other quantities are unchecked. No measured shift was compared for Nb. No measured shift was compared for Rb.", "limits": "There is no silicon channel, gate metal or fixed charge, and the layer was put at the interface by hand. The potentials have no explicit long-range electrostatics. PET-MAD's energies favour large dipoles more than r²SCAN's do, so it probably exaggerates differences between layers. The slab's free faces can set its gap. The melt's height is fixed by an assumed volume for each oxide, which the added thickness mostly repeats.", "note": "This is one small glass. Its step scatters from glass to glass by 0.6 to 1.2 V, depending on the layer, so only the mean of many is a prediction. A state's shares are as the DFT code divides it among the atoms, and another division would give other shares.", "zero_of_the_shifts": "The blank only adds HfO₂ to HfO₂, which should shift nothing, yet its vacuum step lies 0.26 ± 0.05 V from that of the stack with no layer, for an unknown cause. So the zero of these shifts is unsure by about that much, and those from the blank were mostly more negative than the measured ones.", "threshold_shift_of_all_cells_V": {"mean": -1.664, "standard_error": 0.115, "cells": 126, "mean_from_the_stack_with_no_layer": -1.396}, "r2SCAN": {"vacuum_step_hafnia_less_silica_eV": 0.394, "slab_gap_eV": 2.946, "highest_filled_state_shares": {"Si": 0.04, "O": 0.94, "Hf": 0.01, "Rb": 0.01, "Nb": 0.0}, "lowest_empty_state_shares": {"Si": 0.34, "O": 0.63, "Hf": 0.0, "Rb": 0.03, "Nb": 0.01}, "threshold_shift_V": -1.642, "largest_force_left_eV_per_angstrom": 0.063, "dopants": {"Nb": {"effective_coordination_number": 4.96, "oxygen_bond_angstrom": 1.932, "share_of_its_oxygens_on_Si": 0.18, "share_of_its_oxygens_on_Hf": 0.64}, "Rb": {"effective_coordination_number": 5.82, "oxygen_bond_angstrom": 2.916, "share_of_its_oxygens_on_Si": 0.55, "share_of_its_oxygens_on_Hf": 0.52}}, "Si_O_Si_bridges": 44, "oxygens_on_one_Si": 8, "O_O_bonds": 0}, "structure_from_the_learned_potentials": {"cell_angstrom": [10.5, 10.5, 30.0], "elements": "Si O O O O O O Si O Si O O Si O Si Si O O O O O O O Si O Si Si Si O Si O O Si O Si O O O Si Si O O O O O O Si Si O O O O O O Si Si O O O O O Si Si O O O O Si O Si O Si Hf O O Hf O O Hf Hf Hf O O Hf O O Hf O O O O O O Hf Hf O O Hf O O O O O O O O Hf O O Hf O O Hf Hf O O Hf O O O O O O Hf O Hf O O O Hf O O O Hf Hf Hf Hf O O O O O Hf Hf Rb Rb Rb Rb Nb O O O Rb Rb O O O Nb O O", "tags": "1110101010101110100110010101011000111110100101100001110011010011010000012111122211122211212122121112111211122212212212112221211112122121212122221111111111111111", "positions_angstrom": [[7.303, 5.929, 13.672], [4.273, 9.292, 10.387], [0.73, 6.228, 12.55], [4.388, 4.452, 6.378], [4.171, 6.641, 10.163], [7.135, 4.186, 6.311], [2.141, 2.339, 12.104], [8.097, 5.47, 6.687], [8.679, 5.421, 12.952], [2.338, 1.19, 6.123], [6.188, 0.896, 10.144], [5.652, 2.505, 7.756], [5.59, 6.341, 9.346], [7.069, 6.571, 10.07], [10.029, 5.318, 12.063], [0.326, 8.301, 8.748], [0.907, 10.218, 14.12], [5.387, 7.601, 8.356], [7.51, 8.94, 7.289], [6.205, 9.628, 12.23], [2.87, 3.821, 16.869], [2.685, 3.723, 8.091], [7.8, 0.941, 7.88], [0.698, 2.489, 11.362], [9.202, 10.196, 5.734], [5.272, 10.342, 11.132], [0.176, 9.542, 6.065], [4.481, 4.576, 13.083], [9.549, 5.746, 5.986], [3.62, 2.192, 11.479], [2.686, 7.922, 11.996], [5.148, 8.707, 6.094], [6.307, 1.23, 8.527], [0.181, 9.492, 7.679], [3.207, 8.027, 10.474], [4.163, 3.938, 14.495], [9.362, 7.893, 9.43], [6.017, 5.168, 12.989], [8.625, 6.395, 9.512], [5.132, 10.328, 6.35], [7.058, 7.5, 13.479], [1.743, 5.409, 6.15], [5.978, 4.854, 8.592], [4.561, 3.44, 11.874], [0.517, 6.892, 7.957], [3.48, 1.999, 9.864], [4.197, 3.334, 16.053], [0.481, 6.482, 6.383], [0.49, 7.967, 5.598], [2.345, 2.781, 5.665], [3.814, 0.568, 5.805], [6.923, 5.606, 18.772], [1.788, 8.359, 9.598], [10.444, 3.752, 12.02], [2.765, 4.144, 6.52], [6.256, 7.944, 7.025], [9.525, 5.583, 10.556], [6.436, 9.624, 14.988], [8.501, 5.274, 8.262], [4.344, 0.852, 12.014], [6.557, 0.323, 5.688], [7.849, 10.387, 6.618], [7.029, 9.116, 13.579], [3.29, 5.557, 12.681], [1.267, 0.123, 5.493], [0.959, 2.617, 9.761], [5.297, 0.058, 7.976], [2.272, 2.344, 8.836], [1.971, 1.234, 7.706], [5.749, 4.013, 7.202], [7.004, 6.656, 6.407], [2.23, 6.75, 13.082], [10.002, 2.192, 24.072], [4.596, 4.201, 20.142], [4.602, 0.396, 20.694], [0.644, 5.739, 20.338], [4.311, 2.136, 18.854], [3.605, 3.941, 24.498], [2.162, 7.44, 22.977], [4.753, 5.689, 24.065], [2.941, 3.76, 18.919], [7.48, 5.468, 15.192], [7.223, 7.35, 20.837], [10.001, 5.691, 24.08], [6.002, 5.69, 22.48], [6.044, 0.439, 24.446], [0.511, 2.149, 20.403], [1.926, 3.831, 20.82], [8.853, 7.442, 24.507], [4.685, 7.43, 20.11], [8.856, 0.448, 24.506], [1.937, 0.453, 20.873], [8.854, 3.94, 24.502], [4.751, 9.187, 24.07], [0.66, 9.15, 20.31], [0.752, 9.185, 22.495], [9.566, 9.265, 18.84], [8.438, 3.923, 19.345], [9.887, 0.426, 20.564], [0.796, 3.943, 24.445], [9.905, 3.929, 20.673], [4.427, 1.778, 15.948], [9.952, 7.426, 20.494], [3.28, 9.188, 22.683], [7.116, 9.131, 19.072], [5.29, 7.526, 16.544], [6.426, 5.996, 16.8], [8.532, 2.192, 22.683], [0.796, 0.441, 24.445], [7.418, 7.442, 22.973], [9.534, 1.752, 14.494], [3.604, 7.439, 24.497], [10.003, 9.191, 24.082], [5.733, 5.81, 20.444], [8.531, 9.194, 22.696], [3.276, 5.69, 22.681], [6.412, 9.192, 17.053], [0.759, 2.19, 22.489], [9.473, 5.616, 18.762], [7.171, 0.529, 20.74], [0.75, 5.694, 22.493], [3.283, 2.188, 22.688], [6.045, 3.946, 24.445], [5.698, 2.26, 20.308], [3.605, 0.438, 24.501], [5.622, 9.161, 20.362], [1.841, 9.541, 18.726], [1.789, 2.043, 18.826], [1.792, 5.418, 18.767], [7.419, 0.442, 22.978], [1.855, 7.443, 20.87], [8.53, 5.693, 22.692], [6.044, 7.436, 24.441], [8.472, 7.475, 19.138], [7.416, 3.943, 22.973], [3.225, 0.44, 19.18], [4.751, 2.19, 24.077], [4.782, 9.738, 18.329], [6.005, 2.196, 22.495], [7.112, 3.986, 20.877], [0.795, 7.442, 24.455], [6.005, 9.186, 22.488], [2.167, 3.939, 22.972], [2.168, 0.438, 22.974], [7.135, 2.212, 15.701], [7.464, 3.306, 11.172], [3.576, 9.98, 14.525], [0.399, 0.519, 16.749], [9.96, 0.417, 13.404], [8.54, 9.639, 13.37], [2.19, 7.153, 14.583], [7.894, 0.215, 17.35], [0.538, 5.12, 15.979], [2.792, 7.472, 17.33], [10.271, 1.209, 11.634], [5.388, 4.281, 16.742], [9.527, 2.177, 18.817], [8.398, 0.477, 19.164], [7.107, 2.313, 18.908], [7.783, 7.617, 17.15]]}, "structure_after_r2SCAN": {"cell_angstrom": [10.5, 10.5, 30.0], "elements": "Si O O O O O O Si O Si O O Si O Si Si O O O O O O O Si O Si Si Si O Si O O Si O Si O O O Si Si O O O O O O Si Si O O O O O O Si Si O O O O O Si Si O O O O Si O Si O Si Hf O O Hf O O Hf Hf Hf O O Hf O O Hf O O O O O O Hf Hf O O Hf O O O O O O O O Hf O O Hf O O Hf Hf O O Hf O O O O O O Hf O Hf O O O Hf O O O Hf Hf Hf Hf O O O O O Hf Hf Rb Rb Rb Rb Nb O O O Rb Rb O O O Nb O O", "tags": "1110101010101110100110010101011000111110100101100001110011010011010000012111122211122211212122121112111211122212212212112221211112122121212122221111111111111111", "positions_angstrom": [[7.269, 5.775, 13.624], [4.254, 9.232, 10.394], [0.708, 6.031, 12.597], [4.388, 4.452, 6.378], [4.161, 6.61, 10.14], [7.135, 4.186, 6.311], [2.079, 2.232, 12.067], [8.097, 5.47, 6.687], [8.588, 5.286, 12.799], [2.338, 1.19, 6.123], [6.181, 0.844, 10.138], [5.652, 2.505, 7.756], [5.601, 6.332, 9.347], [7.081, 6.583, 10.06], [9.993, 5.193, 12.003], [0.326, 8.301, 8.748], [0.896, 10.13, 14.081], [5.387, 7.601, 8.356], [7.51, 8.94, 7.289], [6.214, 9.58, 12.212], [2.896, 3.509, 16.847], [2.685, 3.723, 8.091], [7.8, 0.941, 7.88], [0.643, 2.366, 11.305], [9.202, 10.196, 5.734], [5.263, 10.281, 11.118], [0.176, 9.542, 6.065], [4.396, 4.473, 13.07], [9.549, 5.746, 5.986], [3.572, 2.104, 11.47], [2.587, 7.841, 11.959], [5.148, 8.707, 6.094], [6.307, 1.23, 8.527], [0.181, 9.492, 7.679], [3.183, 7.975, 10.467], [3.888, 3.84, 14.425], [9.359, 7.901, 9.416], [5.965, 4.95, 13.08], [8.635, 6.384, 9.516], [5.132, 10.328, 6.35], [6.926, 7.319, 13.361], [1.743, 5.409, 6.15], [5.978, 4.854, 8.592], [4.494, 3.356, 11.858], [0.517, 6.892, 7.957], [3.466, 1.946, 9.847], [4.175, 3.133, 15.914], [0.481, 6.482, 6.383], [0.49, 7.967, 5.598], [2.345, 2.781, 5.665], [3.814, 0.568, 5.805], [6.859, 5.3, 18.72], [1.789, 8.36, 9.572], [10.333, 3.604, 11.945], [2.765, 4.144, 6.52], [6.256, 7.944, 7.025], [9.622, 5.604, 10.498], [6.509, 9.429, 14.938], [8.501, 5.274, 8.262], [4.32, 0.776, 11.999], [6.557, 0.323, 5.688], [7.849, 10.387, 6.618], [7.039, 8.93, 13.509], [3.31, 5.538, 12.602], [1.267, 0.123, 5.493], [0.938, 2.585, 9.723], [5.297, 0.058, 7.976], [2.272, 2.344, 8.836], [1.971, 1.234, 7.706], [5.749, 4.013, 7.202], [7.004, 6.656, 6.407], [2.196, 6.651, 13.06], [9.943, 1.831, 24.038], [4.543, 3.857, 20.07], [4.544, 0.028, 20.652], [0.588, 5.381, 20.302], [4.264, 1.774, 18.803], [3.545, 3.58, 24.464], [2.103, 7.078, 22.942], [4.694, 5.328, 24.03], [2.884, 3.396, 18.885], [7.594, 5.339, 15.126], [7.147, 7.014, 20.805], [9.941, 5.33, 24.046], [5.943, 5.329, 22.446], [5.985, 0.078, 24.412], [0.464, 1.8, 20.371], [1.868, 3.464, 20.774], [8.794, 7.081, 24.473], [4.632, 7.078, 20.046], [8.797, 0.087, 24.472], [1.877, 0.092, 20.832], [8.794, 3.579, 24.468], [4.692, 8.826, 24.036], [0.618, 8.783, 20.283], [0.693, 8.824, 22.461], [9.514, 8.91, 18.854], [8.399, 3.565, 19.329], [9.823, 0.081, 20.551], [0.736, 3.582, 24.411], [9.84, 3.573, 20.658], [4.513, 1.611, 15.684], [9.888, 7.062, 20.47], [3.221, 8.827, 22.648], [7.058, 8.802, 19.043], [5.328, 7.246, 16.414], [6.472, 5.747, 16.733], [8.472, 1.832, 22.649], [0.737, 0.08, 24.411], [7.358, 7.08, 22.939], [9.285, 1.502, 14.237], [3.545, 7.078, 24.463], [9.944, 8.83, 24.048], [5.679, 5.458, 20.409], [8.472, 8.832, 22.662], [3.217, 5.329, 22.647], [6.414, 8.908, 17.013], [0.7, 1.829, 22.455], [9.414, 5.26, 18.729], [7.109, 0.161, 20.72], [0.691, 5.333, 22.459], [3.224, 1.827, 22.654], [5.986, 3.585, 24.411], [5.64, 1.91, 20.273], [3.546, 0.076, 24.467], [5.57, 8.799, 20.35], [1.774, 9.196, 18.675], [1.732, 1.68, 18.775], [1.728, 5.055, 18.724], [7.359, 0.082, 22.944], [1.798, 7.084, 20.815], [8.47, 5.332, 22.658], [5.985, 7.075, 24.407], [8.413, 7.125, 19.133], [7.356, 3.582, 22.939], [3.171, 0.083, 19.145], [4.692, 1.829, 24.043], [4.747, 9.424, 18.236], [5.946, 1.835, 22.46], [7.044, 3.637, 20.829], [0.735, 7.081, 24.42], [5.946, 8.825, 22.454], [2.107, 3.578, 22.938], [2.108, 0.078, 22.94], [7.165, 1.963, 15.935], [7.463, 2.586, 12.155], [3.58, 9.761, 14.523], [0.295, 0.181, 16.722], [9.94, 0.169, 13.264], [8.589, 9.308, 13.213], [2.186, 7.066, 14.559], [7.912, -0.131, 17.33], [0.594, 4.998, 15.982], [2.891, 7.128, 17.411], [10.273, 1.031, 11.521], [5.4, 4.076, 16.519], [9.478, 1.823, 18.8], [8.355, 0.1, 19.182], [7.052, 1.947, 18.888], [7.792, 7.346, 17.133]]}, "run_times": ["melt and quench of 2 cells with the learned potential PET-MAD, 64 runs (160 atoms): 2,134 to 6,205 s each on 4 vCPUs (AMD EPYC, Intel Xeon).", "r²SCAN relaxation, 126 runs (160 atoms): 122 to 906 s each on 16 vCPUs (AMD EPYC, Intel Xeon).", "HSE06 single point, 4 runs (160 atoms): 405 to 897 s each on 16 vCPUs (AMD EPYC, Intel Xeon)."]}